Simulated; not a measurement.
{"formula": "Bi3NbO7", "space_group": "C222_1", "property": "infrared spectrum", "method": {"name": "r²SCAN, from the harmonic vibrations at Γ and the Born charges", "program": "dft", "known_error": "In our tests of r²SCAN on 200 measured infrared and Raman lines of 41 crystals, half of the frequencies were within 1.6% and nine in ten within 7%, soft ones worst, but no intensity was compared with a measurement."}, "notes": ["By symmetry, the optical modes are 14A, seen in Raman spectra alone; and 18B1 + 15B2 + 16B3, seen in both Raman and infrared spectra.", "Only a few kinds of bond are examined in naming a mode's motion, so it may also stretch others.", "The lines are at their harmonic, transverse frequencies, and a negative one is imaginary. Stability away from Γ wasn't calculated. Intensities are areas, averaged over directions and for a mole of the formula as it's written. A relative one has the largest as 100, and is null where symmetry forbids the line. Brackets give the direction of the field that is absorbed. Only the main shares of the kinetic energy are given.", "The values leave out spin–orbit coupling.", "The remaining notes are on the crystal's structure and ground state.", "With spin–orbit coupling a gap in r²SCAN is usually too narrow, so it needn't be nearer the real one than the gap without."], "caution": "Some of these results are doubtful; see the notes after them.", "values": {"infrared_active_lines": 49, "strongest_line_cm-1": null, "as_calculated_for_the_unstable_structure": {"strongest_line_cm-1": 125, "its_intensity_km_per_mol": 2408, "total_intensity_km_per_mol": 18640, "highest_polar_longitudinal_frequency_cm-1": 829, "lines": [{"frequency_cm-1": -148, "symmetry": "B1 (∥ c)", "relative_intensity": 6, "raman_active": true, "kinetic_energy": "O 81%, Bi 18%"}, {"frequency_cm-1": -80, "symmetry": "B1 (∥ c)", "relative_intensity": 1, "raman_active": true, "kinetic_energy": "O 50%, Bi 46%"}, {"frequency_cm-1": -55, "symmetry": "B2 (∥ b)", "relative_intensity": 7, "raman_active": true, "kinetic_energy": "O 79%, Bi 20%"}, {"frequency_cm-1": -42, "symmetry": "B1 (∥ c)", "relative_intensity": 88, "raman_active": true, "kinetic_energy": "Nb 79%"}, {"frequency_cm-1": 55, "symmetry": "B3 (∥ a)", "relative_intensity": 2, "raman_active": true, "kinetic_energy": "Bi 83%"}, {"frequency_cm-1": 56, "symmetry": "B1 (∥ c)", "relative_intensity": 0, "raman_active": true, "kinetic_energy": "Bi 89%"}, {"frequency_cm-1": 61, "symmetry": "B2 (∥ b)", "relative_intensity": 4, "raman_active": true, "kinetic_energy": "Bi 63%, Nb 19%, O 17%"}, {"frequency_cm-1": 66, "symmetry": "A", "relative_intensity": null, "raman_active": true, "kinetic_energy": "Bi 97%"}, {"frequency_cm-1": 72, "symmetry": "B1 (∥ c)", "relative_intensity": 0, "raman_active": true, "kinetic_energy": "Bi 90%"}, {"frequency_cm-1": 74, "symmetry": "B3 (∥ a)", "relative_intensity": 3, "raman_active": true, "kinetic_energy": "Bi 93%"}, {"frequency_cm-1": 84, "symmetry": "A", "relative_intensity": null, "raman_active": true, "kinetic_energy": "Bi 87%"}, {"frequency_cm-1": 84, "symmetry": "B1 (∥ c)", "relative_intensity": 3, "raman_active": true, "kinetic_energy": "Bi 54%, O 45%"}, {"frequency_cm-1": 95, "symmetry": "A", "relative_intensity": null, "raman_active": true, "kinetic_energy": "Bi 92%"}, {"frequency_cm-1": 101, "symmetry": "B1 (∥ c)", "relative_intensity": 3, "raman_active": true, "kinetic_energy": "Bi 75%, O 25%"}, {"frequency_cm-1": 114, "symmetry": "B2 (∥ b)", "relative_intensity": 1, "raman_active": true, "kinetic_energy": "Bi 85%, O 15%"}, {"frequency_cm-1": 118, "symmetry": "B3 (∥ a)", "relative_intensity": 18, "raman_active": true, "kinetic_energy": "Bi 67%, O 27%"}, {"frequency_cm-1": 119, "symmetry": "B2 (∥ b)", "relative_intensity": 95, "raman_active": true, "kinetic_energy": "O 58%, Bi 40%"}, {"frequency_cm-1": 125, "symmetry": "B1 (∥ c)", "relative_intensity": 100, "raman_active": true, "kinetic_energy": "O 69%, Bi 25%"}, {"frequency_cm-1": 130, "symmetry": "A", "relative_intensity": null, "raman_active": true, "kinetic_energy": "Bi 88%"}, {"frequency_cm-1": 134, "symmetry": "B2 (∥ b)", "relative_intensity": 20, "raman_active": true, "kinetic_energy": "Bi 78%, O 21%"}, {"frequency_cm-1": 153, "symmetry": "B2 (∥ b)", "relative_intensity": 2, "raman_active": true, "kinetic_energy": "Bi 56%, O 43%"}, {"frequency_cm-1": 156, "symmetry": "B3 (∥ a)", "relative_intensity": 1, "raman_active": true, "kinetic_energy": "O 45%, Bi 35%, Nb 20%"}, {"frequency_cm-1": 163, "symmetry": "A", "relative_intensity": null, "raman_active": true, "kinetic_energy": "O 64%, Nb 18%, Bi 18%"}, {"frequency_cm-1": 176, "symmetry": "B3 (∥ a)", "relative_intensity": 65, "raman_active": true, "kinetic_energy": "O 76%, Bi 24%"}, {"frequency_cm-1": 184, "symmetry": "B1 (∥ c)", "relative_intensity": 0, "raman_active": true, "kinetic_energy": "O 88%"}, {"frequency_cm-1": 185, "symmetry": "B2 (∥ b)", "relative_intensity": 0, "raman_active": true, "kinetic_energy": "Bi 54%, O 45%"}, {"frequency_cm-1": 187, "symmetry": "A", "relative_intensity": null, "raman_active": true, "kinetic_energy": "O 79%"}, {"frequency_cm-1": 196, "symmetry": "B3 (∥ a)", "relative_intensity": 6, "raman_active": true, "kinetic_energy": "O 94%"}, {"frequency_cm-1": 196, "symmetry": "B1 (∥ c)", "relative_intensity": 11, "raman_active": true, "kinetic_energy": "Nb 63%, O 32%"}, {"frequency_cm-1": 210, "symmetry": "A", "relative_intensity": null, "raman_active": true, "kinetic_energy": "O 91%"}, {"frequency_cm-1": 218, "symmetry": "B1 (∥ c)", "relative_intensity": 0, "raman_active": true, "kinetic_energy": "O 89%"}, {"frequency_cm-1": 232, "symmetry": "B2 (∥ b)", "relative_intensity": 13, "raman_active": true, "kinetic_energy": "O 75%"}, {"frequency_cm-1": 235, "symmetry": "B1 (∥ c)", "relative_intensity": 5, "raman_active": true, "kinetic_energy": "O 97%"}, {"frequency_cm-1": 257, "symmetry": "A", "relative_intensity": null, "raman_active": true, "kinetic_energy": "O 98%"}, {"frequency_cm-1": 264, "symmetry": "B2 (∥ b)", "relative_intensity": 0, "raman_active": true, "kinetic_energy": "Nb 57%, O 35%"}, {"frequency_cm-1": 265, "symmetry": "B3 (∥ a)", "relative_intensity": 2, "raman_active": true, "kinetic_energy": "O 96%"}, {"frequency_cm-1": 289, "symmetry": "B3 (∥ a)", "relative_intensity": 51, "raman_active": true, "kinetic_energy": "O 80%, Nb 17%"}, {"frequency_cm-1": 301, "symmetry": "A", "relative_intensity": null, "raman_active": true, "kinetic_energy": "O 53%, Nb 45%"}, {"frequency_cm-1": 301, "symmetry": "B3 (∥ a)", "relative_intensity": 17, "raman_active": true, "kinetic_energy": "O 88%"}, {"frequency_cm-1": 314, "symmetry": "B3 (∥ a)", "relative_intensity": 3, "raman_active": true, "kinetic_energy": "O 98%"}, {"frequency_cm-1": 325, "symmetry": "B2 (∥ b)", "relative_intensity": 0, "raman_active": true, "kinetic_energy": "O 96%"}, {"frequency_cm-1": 334, "symmetry": "B2 (∥ b)", "relative_intensity": 2, "raman_active": true, "kinetic_energy": "O 88%"}, {"frequency_cm-1": 342, "symmetry": "B1 (∥ c)", "relative_intensity": 6, "raman_active": true, "kinetic_energy": "O 90%"}, {"frequency_cm-1": 347, "symmetry": "B3 (∥ a)", "relative_intensity": 3, "raman_active": true, "kinetic_energy": "O 70%, Nb 24%"}, {"frequency_cm-1": 359, "symmetry": "A", "relative_intensity": null, "raman_active": true, "kinetic_energy": "O 98%"}, {"frequency_cm-1": 361, "symmetry": "B2 (∥ b)", "relative_intensity": 48, "raman_active": true, "kinetic_energy": "Nb 53%, O 44%"}, {"frequency_cm-1": 370, "symmetry": "B1 (∥ c)", "relative_intensity": 2, "raman_active": true, "kinetic_energy": "O 99%"}, {"frequency_cm-1": 379, "symmetry": "A", "relative_intensity": null, "raman_active": true, "kinetic_energy": "O 99%"}, {"frequency_cm-1": 382, "symmetry": "B2 (∥ b)", "relative_intensity": 7, "raman_active": true, "kinetic_energy": "O 91%"}, {"frequency_cm-1": 402, "symmetry": "B1 (∥ c)", "relative_intensity": 12, "raman_active": true, "kinetic_energy": "O 100%", "motion": "stretches Nb–O"}, {"frequency_cm-1": 413, "symmetry": "B3 (∥ a)", "relative_intensity": 21, "raman_active": true, "kinetic_energy": "O 99%"}, {"frequency_cm-1": 454, "symmetry": "B1 (∥ c)", "relative_intensity": 24, "raman_active": true, "kinetic_energy": "O 95%", "motion": "stretches Nb–O"}, {"frequency_cm-1": 461, "symmetry": "B3 (∥ a)", "relative_intensity": 0, "raman_active": true, "kinetic_energy": "O 99%"}, {"frequency_cm-1": 471, "symmetry": "A", "relative_intensity": null, "raman_active": true, "kinetic_energy": "O 98%"}, {"frequency_cm-1": 498, "symmetry": "B1 (∥ c)", "relative_intensity": 12, "raman_active": true, "kinetic_energy": "O 100%", "motion": "stretches Nb–O"}, {"frequency_cm-1": 500, "symmetry": "B2 (∥ b)", "relative_intensity": 0, "raman_active": true, "kinetic_energy": "O 90%"}, {"frequency_cm-1": 511, "symmetry": "A", "relative_intensity": null, "raman_active": true, "kinetic_energy": "O 98%", "motion": "stretches Nb–O"}, {"frequency_cm-1": 538, "symmetry": "B3 (∥ a)", "relative_intensity": 0, "raman_active": true, "kinetic_energy": "O 99%", "motion": "stretches Nb–O"}, {"frequency_cm-1": 560, "symmetry": "B3 (∥ a)", "relative_intensity": 34, "raman_active": true, "kinetic_energy": "O 98%", "motion": "stretches Nb–O"}, {"frequency_cm-1": 583, "symmetry": "B2 (∥ b)", "relative_intensity": 64, "raman_active": true, "kinetic_energy": "O 89%", "motion": "stretches Nb–O"}, {"frequency_cm-1": 647, "symmetry": "B1 (∥ c)", "relative_intensity": 5, "raman_active": true, "kinetic_energy": "O 94%", "motion": "stretches Nb–O"}, {"frequency_cm-1": 731, "symmetry": "A", "relative_intensity": null, "raman_active": true, "kinetic_energy": "O 99%", "motion": "stretches Nb–O"}, {"frequency_cm-1": 824, "symmetry": "B3 (∥ a)", "relative_intensity": 4, "raman_active": true, "kinetic_energy": "O 100%", "motion": "stretches Nb–O"}]}}, "structure": {"cell": {"a": 7.881, "b": 10.914, "c": 7.612}, "sites": [["Bi", "4a", 0.049, 0, 0], ["Bi", "8c", 0.2381, 0.2564, 0.7586], ["Nb", "4a", 0.5067, 0, 0], ["O", "4b", 0, 0.1354, 0.25], ["O", "4b", 0, 0.5543, 0.25], ["O", "4b", 0, 0.8622, 0.25], ["O", "8c", 0.1601, 0.3701, 0.0537], ["O", "8c", 0.2039, 0.3849, 0.4616]], "relaxed_in": "r²SCAN", "starting_structure": "a calculated one from the Alexandria database"}, "ground_state": {"method": "r²SCAN", "program": "dft", "energy_above_hull_meV_per_atom": 17, "magnetic_order": "none"}, "notes_on_the_results": {"notes": ["The second strongest line, at 119 cm⁻¹, is 95% as strong as the strongest, so a small error could make them change places. No line or strength counts as a value, since the structure is unstable.", "The Born charges, as means over directions and each element's atoms, are 4.79 for Bi, 7.96 for Nb and −3.19 for O. A line's dipole needn't follow from the mean Born charges, since their principal values run from 3.30 to 5.93 for Bi and from −6.48 to −1.20 for O.", "An imaginary frequency means that in r²SCAN the crystal would distort along that vibration. Moving the atoms along the vibration at 148i cm⁻¹ would lower the space group to P2_1.", "The remaining notes are on the crystal's structure and ground state.", "The crystal lies 17 meV per atom above another structure of this formula, one built by analogy with a form of Sm₃NbO₇, in space group P-1.", "Without spin–orbit coupling, a wide gap in r²SCAN of an oxide of Bi is typically within about 10% of the measured edge of absorption."]}, "run_times": {"this_property": ["r²SCAN DFPT Γ-point phonons, permittivity and Born charges with their ground state (22 atoms, 48 k-points, further k-points of its own for the field's response): 1.8 min on 16 vCPUs (AMD EPYC)."]}}